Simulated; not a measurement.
{"formula": "SrGeSeO6", "space_group": "P312", "property": "lattice thermal conductivity", "of": {"temperature_K": 300}, "method": {"name": "the phonons' Boltzmann equation with three-phonon, four-phonon and isotope scattering, and wave-like tunnelling between branches, on forces from r²SCAN", "program": "The DFT code, phono3py 4.13 and FourPhonon 1.3, with our own scripts for the force constants", "known_error": "In our test of r²SCAN near 300 K on 44 crystals that are bonded in three dimensions, it lay typically 13% above single crystals' measured values and 50% above polycrystals', and one in ten was off by a factor of 2."}, "notes": ["The conductivity is a mean over directions, for the perfect lattice as it is at 0 K, whether or not that survives to this temperature.", "The force constants were fitted to the forces in 158 randomly displaced supercells, with Born charges found by perturbation theory with r²SCAN.", "The strongest bonds set the cubic forces' share, which says little of a loosely held atom.", "The carriers' medians are weighted by the heat that each mode carries, and that of the free path needn't be the product of the other two. These medians follow whichever modes still carry the heat, so more scattering can raise them.", "The carriers' speed along a direction is only its part that way, and the figures that name no direction are of the mean.", "Branches are counted from the lowest at each wavevector.", "The phonons' mesh has 1,089 wavevectors, and a listed mode's share of the heat is that of all its equivalent wavevectors together. The modes nearest Γ also stand for the longer waves that the mesh misses, so their shares, and those of the lowest frequencies, depend on the mesh.", "Tunnelling between branches is in the conductivity, and is left out of the shares of the heat and of the medians.", "The grains' walls are taken to scatter every phonon. The values by axis within one grain include tunnelling.", "The crystal is taken as perfectly ordered, and any mixing of its elements on one kind of site, as in a solid solution, would usually lower the conductivity, and greatly if their masses differ widely.", "Wavevectors q are in the reciprocal axes of the conventional cell.", "The remaining notes are on the crystal's structure and ground state.", "The gap in r²SCAN is typically 20 to 30% too narrow, by our tests."], "values": {"conductivity_W_per_m_K": 11, "conductivity_by_axis_W_per_m_K": {"a": 13, "b": 13, "c": 6.6}, "isotopically_pure_conductivity_W_per_m_K": 11, "conductivity_in_100_nm_grains_W_per_m_K": 7.5, "conductivity_by_axis_within_one_100_nm_grain_W_per_m_K": {"a": 9.2, "b": 9.2, "c": 4.0}, "frequency_below_which_heat_is_carried_in_100_nm_grains_cm-1": {"50%": 100, "90%": 301}, "percent_of_heat_by_the_lowest_three_branches_in_100_nm_grains": 66, "lattice_thermal_diffusivity_mm2_per_s": 4.7, "isochoric_heat_capacity_MJ_per_m3_K": 2.34, "heat_carriers": {"median_free_path_nm": 33, "median_speed_km_per_s": 3.5, "median_lifetime_ps": 11, "percent_of_heat_capacity_that_carries_half_the_heat": 2.3}, "heat_carriers_along_the_best_direction": {"median_speed_km_per_s": 2.7, "median_lifetime_ps": 11, "percent_of_heat_capacity_that_carries_half_the_heat": 1.5}, "heat_carriers_along_the_worst_direction": {"median_speed_km_per_s": 2.1, "median_lifetime_ps": 14, "percent_of_heat_capacity_that_carries_half_the_heat": 0.63}, "frequency_below_which_heat_is_carried_cm-1": {"50%": 85, "90%": 228}, "percent_of_heat_by_frequency_cm-1": {"0 to 50": 15, "50 to 100": 47, "100 to 150": 18, "150 to 200": 6, "200 to 250": 5, "250 to 300": 1, "300 to 350": 3, "over 350": 4}, "percent_of_heat_by_branch": {"1": 20, "2": 23, "3": 32, "4": 4, "5": 2, "6": 3, "7 to 27": 16}, "modes_that_carry_the_most_heat": [{"branch": 3, "at": "q = (1/11, 0, 0)", "equivalent_wavevectors": 6, "frequency_cm-1": 53, "speed_km_per_s": 7.3, "lifetime_ps": 46, "percent_of_heat": 7.9}, {"branch": 2, "at": "q = (1/11, 0, 1/9)", "equivalent_wavevectors": 12, "frequency_cm-1": 36, "speed_km_per_s": 3.5, "lifetime_ps": 48, "percent_of_heat": 3.4}, {"branch": 3, "at": "q = (1/11, 0, 1/9)", "equivalent_wavevectors": 12, "frequency_cm-1": 62, "speed_km_per_s": 6.6, "lifetime_ps": 14, "percent_of_heat": 3.4}, {"branch": 3, "at": "q = (0, 0, 1/9)", "equivalent_wavevectors": 2, "frequency_cm-1": 38, "speed_km_per_s": 5.4, "lifetime_ps": 96, "percent_of_heat": 3.2}, {"branch": 1, "at": "q = (1/11, 0, 1/9)", "equivalent_wavevectors": 12, "frequency_cm-1": 34, "speed_km_per_s": 4.1, "lifetime_ps": 23, "percent_of_heat": 2.3}, {"branch": 3, "at": "q = (1/11, 1/11, 0)", "equivalent_wavevectors": 6, "frequency_cm-1": 89, "speed_km_per_s": 6.5, "lifetime_ps": 19, "percent_of_heat": 2.0}, {"branch": 3, "at": "q = (2/11, 0, 1/9)", "equivalent_wavevectors": 12, "frequency_cm-1": 104, "speed_km_per_s": 5.5, "lifetime_ps": 10, "percent_of_heat": 1.4}, {"branch": 2, "at": "q = (1/11, 0, 0)", "equivalent_wavevectors": 6, "frequency_cm-1": 31, "speed_km_per_s": 4.3, "lifetime_ps": 20, "percent_of_heat": 1.3}], "heat_capacity_weighted_anharmonic_linewidth_percent_of_frequency": 1.1, "cubic_forces_at_classical_thermal_displacements_percent_of_harmonic": 11, "four_phonon_percent_of_heat_carrying_phonons_scattering": 4, "tunnelling_percent_of_conductivity": 2}, "structure": {"cell": {"a": 4.903, "c": 5.443}, "sites": [["Sr", "1a", 0, 0, 0], ["Ge", "1d", "1/3", "2/3", 0.5], ["Se", "1f", "2/3", "1/3", 0.5], ["O", "6l", 0.3882, 0.013, 0.6908]], "relaxed_in": "r²SCAN", "starting_structure": "a calculated one from the Open Quantum Materials Database"}, "ground_state": {"method": "r²SCAN", "program": "dft", "energy_above_hull_meV_per_atom": 112, "magnetic_order": "none"}, "notes_on_the_results": {"notes": ["The conductivity would be 5% higher without four-phonon scattering, and unchanged in the relaxation-time approximation.", "Our own correction for the longest sound waves, which phono3py's mesh samples poorly, gives 10% of the conductivity.", "By the fitted force constants, the lowest optical mode at Γ is 128 cm⁻¹, moving the atoms mostly perpendicular to c, with 73% of its kinetic energy on Sr and 12% on O; and the lowest mode of the waves that double the cell, at L, is 68 cm⁻¹, moving the atoms mostly perpendicular to c, with 50% of its kinetic energy on Sr, 22% on O, 14% on Ge and 14% on Se. A mode can be low because its atoms are heavy, so these shares needn't show which atom is held most loosely.", "A separate calculation of its harmonic spectrum, by frozen waves, found no imaginary mode at its own wavevectors."]}, "run_times": {"this_property": ["Drawing of randomly displaced supercells: 1 s on 4 vCPUs (AMD EPYC).", "r²SCAN single point, 160 runs: from 7 s (27 atoms, 2×2×2 k-mesh) to 22 s (45 atoms, 9 k-points) on 4 vCPUs (AMD EPYC), summing to 36 min.", "r²SCAN single point, 2 runs (45 atoms, 12 k-points): 9 to 10 s each on 16 vCPUs (AMD EPYC).", "r²SCAN DFPT permittivity and Born charges with their ground state (9 atoms, 96 k-points, further k-points of its own for the field's response): 14 s on 4 vCPUs (AMD EPYC).", "phono3py and FourPhonon, phonon Boltzmann transport with three-phonon scattering and randomly sampled four-phonon processes, after a fit of force constants to given forces (9 atoms, 1,089 three-phonon q-points): 4.9 min on 16 vCPUs (AMD EPYC).", "Together these used 3.8 vCPU-hours."]}}